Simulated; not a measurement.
{"title": "A matched pair for the selective deposition of Mo: MoO₂Cl₂, with pyridine as the inhibitor, on oxidised Mo and on HfO₂", "precursor": "MoO₂Cl₂ [dichlorodioxomolybdenum]", "inhibitor": "pyridine", "series": ["Selective deposition: MoO₂Cl₂ [dichlorodioxomolybdenum], after pyridine, on two surfaces. The first is each member in turn, and the second is amorphous HfO₂ with 6.7 OH per nm²", "Selective deposition: MoO₂Cl₂ [dichlorodioxomolybdenum], after each inhibitor, on two surfaces. The first is amorphous MoO₃ with 4.1 OH per nm² (a model of molybdenum's native oxide), and the second is amorphous HfO₂ with 6.7 OH per nm²"], "method": "Plane-wave PAW DFT, on periodic slabs. Learned potentials quenched any glass and proposed the poses and paths, and r²SCAN+rVV10 refined the lowest, so it gives the structures, bond lengths and charges. The other functionals' energies are single points on those structures, with hybrids only where the slab has a gap. A lower pose or path may exist, and only a few sorts of first reaction were searched. On a layer those were up to three sorts at what is left of the surface, and one attack on the inhibitor.", "known_errors": "Such calculations failed our test of whether they predict a measured selectivity. A kinetic rule, which we fixed beforehand, turned their energies into a call of growth on one surface, on the other, or with no selectivity. It was right for 22 of 50 published cases (44%), where always saying “no selectivity” is right for 25. Of the 25 selective cases it got 6 and had 3 backwards, and it called 9 of the other 25 selective. Where all the functionals agreed it was right for 19 of 38. On 24 further cases it got 11, as does that same guess. This tests the slabs, the energies and that rule together, and says nothing of any one energy's accuracy. The simpler comparisons of rates that are given here weren't tested themselves, and neither they nor the methods' agreement should be read as a forecast of whether or where a film grows. Each surface is one small, ideal patch, which is taken to stay as it is. A rate is that of the most reactive site that was found, however scarce, so a face with few such sites can seem as reactive as one with many. Steps, grain boundaries, dirt, later reactions, the precursor's decomposition in the gas and the growth of nuclei are left out, so a ratio of first steps' rates isn't a film's selectivity. This method's transition states missed our check against measurements: r²SCAN+rVV10 put 18 of 19, mostly of small molecules on silicon and metals, lower against the gas than experiments do, and was off by 0.38 eV on average (76% of their mean size, or 3.7 decades in a rate at 250 °C), and rev-vdW-DF2 by 0.30 eV (59%). A second check judged r²SCAN+rVV10's mean errors by pass marks that we fixed beforehand. Its measurements are mostly of small molecules, and its desorptions mostly of weakly bound ones, near 200 K. The 55 free-energy barriers to desorption from metals were 22% off, mostly too high, which passes, but is no better than guessing one value for all (rev-vdW-DF2 was 30% off, mostly too low, and misses). Without Au and Ag r²SCAN+rVV10's error is 32%, which would miss. The 31 on bare oxides and graphite were 18% off, which passes (rev-vdW-DF2 was 29% off, and misses). The 20 prefactors of desorption were 1.5 decades off, mostly too high, which only just passes, but is no better than guessing one value for all. The 16 free-energy barriers to a first reaction on metals were 26% off, mostly too low, which misses (rev-vdW-DF2 was 26% off, mostly too low, and misses). The 14 free-energy barriers to a layer's decomposition on metals were 51% off, mostly too high, which misses, and is no better than guessing one value for all (rev-vdW-DF2 was 50% off, and misses). The worst was four times too high, in a perfect layer that left its fragments no free site, and 3 more layers gave no value. The 10 chances that a precursor reacts at a collision were 4.2 decades off, too high in 8, which misses, and is no better than guessing one value for all (rev-vdW-DF2 was 4.0 decades off, too high in 8, and misses). About half of those references are our estimates from the dose that saturates a face, whereas the calculation is for its best site. The 12 chances that H₂ or CH₄ reacts at a collision with a metal were 1.6 decades off, too high in 12, which passes (rev-vdW-DF2 was 1.0 decades off, too high in 10, and passes). The 43 full layers' densities were 27% off, which misses. On metals the outcome was right for 42 of 43 molecules that react on heating, and 18 of 27 that leave whole, which misses. Another 5 of its slowest cases hadn't ended. No rate was checked for a precursor of Mo, Ru or Hf, on a native oxide, or for any precursor on a layer.", "definitions": "Energies are electronic ones, in eV, with no zero-point term. A binding energy, a top and a reaction energy count from the surface and the molecule apart, and are negative where they lie lower. A reaction's top is its highest saddle, or what stands in for one, and its products may lie higher still. Its barrier is that top above the whole molecule's bound state, as it's given. No barrier was searched between that state and the gas or a path's start, so the desorption barrier is taken as the binding's size. A reaction's values are those of the site where its path was followed, and its product may lie lower at another. A table of the fastest reaction's rates takes each method's own fastest at each temperature. But on a layer each reaction's way in from the gas was followed too, and gives the top where it's the harder step. A star marks what is bound to the surface, and ·H a molecule or ligand that has taken up a hydrogen.", "rates": {"about": "Rates are by transition-state theory, from each named method's energies on r²SCAN+rVV10's structures, with a value for each temperature. The spread is the range of the methods' logarithms. rev-vdW-DF2 and optB88-vdW are close kin, so their agreement shows little. Gases are ideal, with their translation, rigid rotation, symmetry number and spin. Calculated vibrations are r²SCAN+rVV10's harmonic ones, of the whole molecule and of the surface's light atoms that it engages. A small imaginary one counts as real, and any under 50 cm⁻¹ is raised to that. Vibrations from the clean face are r²SCAN+rVV10's harmonic ones for the same sort of state without the inhibitor, so they leave out any entropy that crowding takes. Estimated vibrations come from a rule of ours, which turns a gas's rigid motions into soft vibrations and is fitted to calculated ones, so their prefactors are only typical ones. On 919 calculated states, most of them outside that fit, it misses the free energy's thermal part by 12% on average (about 13-fold in a rate at 280 °C), and by far more with bulky ligands, so it's shifted to match a like calculated state where there is one. Every site is taken to cover 0.2 nm², to match the calculated one, to ignore its neighbours and to trap each molecule that strikes it while it's empty. Desorption follows from that by detailed balance. “At once” marks a constant over kT/h, about 10¹³ s⁻¹, where this theory fails and no spread is given. A reaction's rate is how fast an unreacted site is converted for good, if that were its only reaction. A product can fall back until its by-product leaves, or until a further step uses it up, which is assumed to take a second. Only the time that a site spends unreacted is counted, so a rate can exceed that step's. A reaction with no barrier, whose product lies below the bound molecule, is taken straight from the gas, with no wait as that molecule, so its rate is an upper limit. The rate includes the wait for a molecule, so it can't exceed the collisions, and methods that all reach that limit may still differ on the barrier. Tunnelling, other conformers and a weakly bound molecule's free gliding are left out, so the spread isn't the whole error. These are single steps on an ideal face, and not rates of growth.", "celsius": [250, 400, 550], "pressures_Pa": {"precursor": 10, "inhibitor": 100}}, "surfaces": {"oxidised Mo": {"is": "amorphous MoO₃ with 4.1 OH per nm² (a model of molybdenum's native oxide)", "note": "This is one patch of 1.5 nm² of one glass, whose sites differ from each other and from other patches'. It has a hollow about 5 Å deep. All of its Mo is Mo(VI), where a real native oxide has lower oxides and the metal beneath it, which can take or give electrons.", "slab's_band_edges_from_the_vacuum_eV": {"r²SCAN+rVV10": {"highest_filled": -8.36, "lowest_empty": -6.07}, "HSE06-D3(BJ)": {"highest_filled": -9.15, "lowest_empty": -5.84}}}, "HfO₂": {"is": "amorphous HfO₂ with 6.7 OH per nm²", "note": "This is one patch of 1.2 nm² of one glass, whose sites differ from each other and from other patches'.", "slab's_band_edges_from_the_vacuum_eV": {"r²SCAN+rVV10": {"highest_filled": -5.69, "lowest_empty": -1.4}, "HSE06-D3(BJ)": {"highest_filled": -6.39, "lowest_empty": -1.07}}}}, "precursor_on_the_clean_surfaces": {"oxidised Mo": {"cell": "1.46 nm², 105 atoms before the gas, 1×1 k-points and 540 eV", "doubts": ["Some of these results are doubtful; see the notes after them."], "whole_molecule": {"held_by": "1 bond between its Mo and the face's O and 2 hydrogen bonds between its O and the face's H", "shortest_distances_Å": {"its Mo to the face's O": 2.22, "its O to the face's H": 1.77}, "its_most_stretched_bond": "Mo–O, by 4%", "bader_charge_of_the_bound_molecule_e": -0.01, "binding_energy_eV": {"r²SCAN+rVV10": -0.94, "rev-vdW-DF2": -0.75, "optB88-vdW": -0.94, "HSE06-D3(BJ)": -0.81, "ωB97M-V": -0.69, "spread": "0.25 eV (27%)"}, "vibrations": "calculated", "desorption": {"log10_prefactor_per_second_at_400_C": 17.4, "log10_rate_constant_per_second": {"r²SCAN+rVV10": [9.6, 11.3, 12.4], "rev-vdW-DF2": [11.4, 12.7, "at once"], "optB88-vdW": [9.5, 11.3, 12.4], "HSE06-D3(BJ)": [10.8, 12.3, 13.2], "ωB97M-V": [12.0, "at once", "at once"], "spread": [null, null]}}}, "fastest_reaction_by_r²SCAN+rVV10_at_400_C": {"equation": "O–H* + MoO₂Cl₂ → O–MoO₂Cl* + HCl", "doubts": ["Some of these results are doubtful; see the notes after them."], "sort": "exchange of its Cl with the face's O–H", "lengths_at_its_top_Å": {"O–H, parting": 1.4, "H–Cl, forming": 1.43, "Mo–O, forming": 1.93}, "reaction_energy_with_the_by_product_in_the_gas_eV": {"r²SCAN+rVV10": 0.02, "rev-vdW-DF2": 0.11, "optB88-vdW": -0.05, "HSE06-D3(BJ)": -0.19, "ωB97M-V": -0.05, "spread": "0.30 eV"}, "vibrations": "calculated and estimated", "log10_prefactor_per_second_at_400_C": 13.3, "notes_on_the_results": {"doubts": ["A constrained structure stands in for its transition state, so its rate is rough."]}}, "other_reactions": [{"equation": "MoO₂Cl₂ → MoO₂Cl* + Cl*", "doubts": ["Its top is the highest structure on the lowest way through all that DFT's search calculated, and may be no true saddle."], "r²SCAN+rVV10": {"reaction_energy_eV": -0.61}, "notes_on_the_results": {"doubts": ["At 400 °C its product mostly falls back."]}}, {"equation": "O–H* + MoO₂Cl₂ → O–MoOCl₂(OH)*", "no_result": "DFT followed it, but its top, its product or its rate was unsound, so its values are left out. As calculated it wasn't clearly faster than those that are given, though it might be."}], "notes_on_the_results": {"doubts": ["D3's coefficients for Mo switch near these structures, by a step of about 0.18 eV for each such atom, so HSE06-D3(BJ)'s values are less sure."]}}, "HfO₂": {"cell": "1.19 nm², 105 atoms before the gas, 1×1 k-points and 540 eV", "doubts": ["Some of these results are doubtful; see the notes after them."], "whole_molecule": {"held_by": "2 bonds between its Mo and the face's O, 1 bond between its O and the face's Hf, 1 hydrogen bond between its Cl and the face's H and 1 hydrogen bond between its O and the face's H", "shortest_distances_Å": {"its Mo to the face's O": 2.07, "its O to the face's Hf": 2.21, "its Cl to the face's H": 2.14}, "its_most_stretched_bond": "Mo–Cl, by 9%", "bader_charge_of_the_bound_molecule_e": -0.22, "binding_energy_eV": {"r²SCAN+rVV10": -1.92, "optB88-vdW": -1.7, "HSE06-D3(BJ)": -1.88, "ωB97M-V": -1.86}, "vibrations": "calculated", "desorption": {"log10_prefactor_per_second_at_400_C": 18.1, "log10_rate_constant_per_second": {"r²SCAN+rVV10": [0.8, 4.7, 7.1], "rev-vdW-DF2": [4.8, 7.8, 9.7], "optB88-vdW": [3.0, 6.4, 8.5], "HSE06-D3(BJ)": [1.3, 5.0, 7.4], "ωB97M-V": [1.4, 7.5]}}}, "fastest_reaction_by_r²SCAN+rVV10_at_400_C": {"equation": "O–H* + MoO₂Cl₂ → O–MoO₂Cl* + HCl", "doubts": ["Some of these results are doubtful; see the notes after them."], "sort": "exchange of its Cl with the face's O–H", "lengths_at_its_top_Å": {"O–H, parting": 1.37, "H–Cl, forming": 1.44, "Mo–O, forming": 1.89}, "reaction_energy_with_the_by_product_in_the_gas_eV": {"r²SCAN+rVV10": -1.02, "rev-vdW-DF2": -0.77, "optB88-vdW": -0.89, "HSE06-D3(BJ)": -1.1, "ωB97M-V": -1.01, "spread": "0.33 eV (32%)"}, "the_same_with_the_product_settled_to_a_lower_form_which_the_rates_do_not_use_eV": {"r²SCAN+rVV10": -1.22, "rev-vdW-DF2": -0.93, "optB88-vdW": -1.05, "HSE06-D3(BJ)": -1.31, "ωB97M-V": -1.21, "spread": "0.38 eV (31%)"}, "desorption_barrier_of_the_by_product_eV": {"r²SCAN+rVV10": 0.36, "rev-vdW-DF2": 0.33, "optB88-vdW": 0.36, "HSE06-D3(BJ)": 0.38, "ωB97M-V": 0.28, "spread": "0.10 eV (28%)"}, "vibrations": "calculated", "log10_prefactor_per_second_at_400_C": 12.4, "notes_on_the_results": {"doubts": ["An approximate top stands in for its transition state, so its rate is rough.", "Its top is a saddle that a separate search of ours found, and wasn't converged again here."]}}, "other_reactions": [{"equation": "MoO₂Cl₂ → MoO₂Cl* + Cl*", "doubts": ["Some of these results are doubtful; see the notes after them."], "r²SCAN+rVV10": {"reaction_energy_eV": -1.87}, "notes_on_the_results": {"doubts": ["At 400 °C its product mostly falls back.", "One of its bonds parts where no saddle was located, so its saddle is that of another stage.", "Its saddle is very loose, or another motion's."]}}, {"equation": "O–H* + MoO₂Cl₂ → O–MoOCl₂(OH)*", "doubts": ["Some of these results are doubtful; see the notes after them."], "r²SCAN+rVV10": {"reaction_energy_eV": -1.96}, "notes_on_the_results": {"doubts": ["At 400 °C its product mostly falls back.", "Its reaction energy is that of a lower form of the product, to which no way was calculated."]}}], "notes_on_the_results": {"doubts": ["D3's coefficients for Mo switch near these structures, by a step of about 0.09 eV for each such atom, so HSE06-D3(BJ)'s values are less sure."]}}}, "inhibitor_on_the_clean_surfaces": {"oxidised Mo": {"cell": "1.46 nm², 105 atoms before the gas, 1×1 k-points and 540 eV", "doubts": ["Some of these results are doubtful; see the notes after them."], "whole_molecule": {"held_by": "1 bond between its N and the face's Mo", "shortest_distances_Å": {"its N to the face's Mo": 2.28}, "bader_charge_of_the_bound_molecule_e": 0.19, "binding_energy_eV": {"r²SCAN+rVV10": -0.9, "rev-vdW-DF2": -0.87, "optB88-vdW": -0.99, "ωB97M-V": -0.91}, "vibrations": "calculated", "desorption": {"log10_prefactor_per_second_at_400_C": 17.2, "log10_rate_constant_per_second": {"r²SCAN+rVV10": [10.1, 11.7, 12.7], "rev-vdW-DF2": [10.4, 12.0, 12.9], "optB88-vdW": [9.2, 11.0, 12.1], "HSE06-D3(BJ)": [9.6, 11.3, 12.4], "ωB97M-V": [10.0, 11.7, 12.7], "spread": [1.0, 0.8]}}}, "fastest_reaction_by_r²SCAN+rVV10_at_400_C": {"equation": "pyridine → C₅H₅N(H)*, with what it took from the face in brackets", "doubts": ["Some of these results are doubtful; see the notes after them."], "sort": "a reaction in which the face's O–H bond parts", "bader_charge_of_the_gas's_atoms_at_its_end_e": 0.4, "reaction_energy_eV": {"r²SCAN+rVV10": -1.74, "rev-vdW-DF2": -1.64, "optB88-vdW": -1.87, "HSE06-D3(BJ)": -1.76, "ωB97M-V": -1.75, "spread": "0.23 eV (13%)"}, "vibrations": "calculated", "notes_on_the_results": {"doubts": ["No barrier was found on the path to its product. By r²SCAN+rVV10 at 400 °C its product mostly falls back, so its rate rests on the assumed further step, and would be higher if that is quicker."]}}, "other_reactions": [{"equation": "pyridine → C₅H₄N* + H*, by C–H scission", "r²SCAN+rVV10": {"reaction_energy_eV": -1.05}, "notes_on_the_results": {"doubts": ["No path was found."]}}], "notes_on_the_results": {"doubts": ["D3's coefficients for Mo switch near these structures, by a step of about 0.18 eV for each such atom, so HSE06-D3(BJ)'s values are less sure."]}}, "HfO₂": {"cell": "1.19 nm², 105 atoms before the gas, 1×1 k-points and 540 eV", "whole_molecule": {"held_by": "1 bond between its N and the face's Hf", "shortest_distances_Å": {"its N to the face's Hf": 2.52}, "bader_charge_of_the_bound_molecule_e": 0.04, "binding_energy_eV": {"r²SCAN+rVV10": -1.37, "rev-vdW-DF2": -1.19, "optB88-vdW": -1.4, "HSE06-D3(BJ)": -1.48, "ωB97M-V": -1.47, "spread": "0.29 eV (21%)"}, "vibrations": "calculated", "desorption": {"log10_prefactor_per_second_at_400_C": 16.8, "log10_rate_constant_per_second": {"r²SCAN+rVV10": [7.7, 9.3], "rev-vdW-DF2": [6.8, 9.0, 10.4], "optB88-vdW": [4.7, 7.5, 9.1], "HSE06-D3(BJ)": [4.0, 6.9, 8.6], "ωB97M-V": [4.1, 7.0, 8.7]}}}, "reactions": "None was found, of the sorts that are searched."}}, "inhibitor_layers": {"oxidised Mo": {"form": "a layer of C₅H₄N and H from pyridine, held by C–O bonds (pyridine → C₅H₄N* + H*)", "doubts": ["Some of these results are doubtful; see the notes after them."], "molecules_in_the_cell": 3, "molecules_per_nm2": 2.0, "height_Å": 2.1, "bonds_to_the_face": {"C–O": {"for_each_molecule": 1.0, "mean_Å": 1.28}}, "hydrogen_bonds": {"its N–H to the face's O": {"for_each_molecule": 1.0, "mean_Å": 1.73}}, "share_of_the_face_hidden_from_above": 0.52, "widest_opening_from_above_Å": 6.6, "widest_opening_with_one_missing_Å": 7.9, "face's_protons_left_in_the_cell": {"O–H": 6}, "energy_of_adding_the_first_eV": {"r²SCAN+rVV10": -1.86, "rev-vdW-DF2": -1.65, "optB88-vdW": -1.77, "HSE06-D3(BJ)": -2.21, "spread": "0.56 eV (30%)"}, "notes_on_the_results": {"doubts": ["No path was found to this form, so the layer may not form.", "The layer that we call full hides 52% of the face, not counting the face's own groups, and has an opening 6.6 Å wide. One more molecule can be added, and only our criterion on its energy stops the layer there.", "A proton moved as the first molecule relaxed, so that its energy is that of C₅H₅N, and not quite its equation's.", "Its first molecule's energy is -1.85 eV in r²SCAN+rVV10, where the separate calculation of its reactions on the clean face gave -1.05, at another site or in another pose or cell.", "The relaxation of the cell with 3 molecules stopped with a force of 0.23 eV/Å.", "The program warned of the cell with 3 molecules (changed order).", "The program warned of the cell with 4 molecules (changed order, unconfirmed state).", "The program warned of the layer with a hole (changed order).", "D3's coefficients for Mo switch near these structures, by a step of about 0.18 eV for each such atom, so HSE06-D3(BJ)'s values are less sure."]}}, "HfO₂": {"form": "a layer of whole pyridine molecules (pyridine → pyridine*)", "doubts": ["Some of these results are doubtful; see the notes after them."], "molecules_in_the_cell": 2, "molecules_per_nm2": 1.7, "height_Å": 3.2, "bonds_to_the_face": {"N–Hf": {"for_each_molecule": 1.0, "mean_Å": 2.47}}, "share_of_the_face_hidden_from_above": 0.38, "widest_opening_from_above_Å": 7.4, "widest_opening_with_one_missing_Å": 9.1, "face's_protons_left_in_the_cell": {"O–H": 8}, "energy_of_adding_the_first_eV": {"r²SCAN+rVV10": -1.37, "rev-vdW-DF2": -1.19, "optB88-vdW": -1.4, "HSE06-D3(BJ)": -1.48, "ωB97M-V": -1.47, "spread": "0.29 eV (21%)"}, "notes_on_the_results": {"doubts": ["By r²SCAN+rVV10 this form wouldn't be taken up in 100 s at 100 Pa and then stay for a second, between 100 and 300 °C, so the layer may not form.", "The layer that we call full hides 38% of the face, not counting the face's own groups, and has an opening 7.4 Å wide. One more molecule can be added, and only our criterion on its energy stops the layer there."]}}}, "precursor_on_a_full_layer": {"oxidised Mo": {"note": "These take the layer as given, though r²SCAN+rVV10 doesn't show it to stay at 250 or 400 or 550 °C.", "cell": "1.46 nm², with 138 atoms in the slab and its layer, 1×1 k-points and a cutoff of 540 eV", "doubts": ["Some of these results are doubtful; see the notes after them."], "not_searched": ["The clean face's reaction O–H* + MoO₂Cl₂ → O–MoOCl₂(OH)* wasn't searched here.", "The clean face's reaction MoO₂Cl₂ → MoO₂Cl* + Cl* wasn't searched here."], "whole_molecule": {"held_by": "bonding of its Mo to the face's O and hydrogen bonding of its O to the face's H", "shortest_distances_Å": {"its O to the face's H": 1.61, "its Mo to the face's O": 1.83}, "bader_charge_of_the_bound_molecule_e": -0.47, "binding_energy_eV": {"r²SCAN+rVV10": -1.73, "rev-vdW-DF2": -1.61}, "vibrations": "estimated", "desorption": {"log10_prefactor_per_second_at_400_C": 17.6, "log10_rate_constant_per_second": {"r²SCAN+rVV10": [1.3, 4.9, 7.2], "rev-vdW-DF2": [2.4, 5.8, 8.0], "optB88-vdW": [0.6, 4.4, 6.8], "HSE06-D3(BJ)": [3.4, 6.6, 8.6], "spread": [2.8, 2.2]}}}, "notes_on_the_results": {"doubts": ["D3's coefficients for Mo switch near these structures, by a step of about 0.18 eV for each such atom, so HSE06-D3(BJ)'s values are less sure."]}}, "HfO₂": "It wasn't calculated, since this layer isn't shown to stay at any of these temperatures, by any of the methods."}, "precursor_on_a_layer_with_one_molecule_missing": {"oxidised Mo": {"note": "These take the layer as given, though r²SCAN+rVV10 doesn't show it to stay at 250 or 400 or 550 °C.", "cell": "1.46 nm², with 127 atoms in the slab and its layer, 1×1 k-points and a cutoff of 540 eV", "doubts": ["Some of these results are doubtful; see the notes after them."], "not_searched": ["The clean face's reaction O–H* + MoO₂Cl₂ → O–MoOCl₂(OH)* wasn't searched here.", "The clean face's reaction MoO₂Cl₂ → MoO₂Cl* + Cl* wasn't searched here."], "whole_molecule": {"held_by": "bonding of its Mo to the face's O and hydrogen bonding of its O to the face's H", "shortest_distances_Å": {"its O to the face's H": 1.54, "its Mo to the face's O": 2.0}, "height_of_its_Mo_above_the_undisturbed_layer's_highest_heavy_atom_Å": -0.3, "bader_charge_of_the_bound_molecule_e": -0.19, "binding_energy_eV": {"r²SCAN+rVV10": -1.18, "rev-vdW-DF2": -1.0, "optB88-vdW": -1.18, "HSE06-D3(BJ)": -1.13, "spread": "0.18 eV (15%)"}, "vibrations": "estimated", "desorption": {"log10_prefactor_per_second_at_400_C": 18.1, "log10_rate_constant_per_second": {"r²SCAN+rVV10": [7.0, 9.5, 11.0], "rev-vdW-DF2": [8.8, 10.9, 12.2], "optB88-vdW": [7.0, 9.5, 11.0], "HSE06-D3(BJ)": [7.5, 9.9, 11.4], "spread": [1.4]}}}, "notes_on_the_results": {"doubts": ["The precursor binds less strongly here than on the full layer. That layer's pose was tried here too, less the missing molecule, and did worse than there.", "D3's coefficients for Mo switch near these structures, by a step of about 0.18 eV for each such atom, so HSE06-D3(BJ)'s values are less sure."]}}, "HfO₂": "It wasn't calculated, since this layer isn't shown to stay at any of these temperatures, by any of the methods."}}